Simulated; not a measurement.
{"formula": "La3YBi4", "space_group": "Cmmm", "property": "electric field gradients and quadrupole couplings", "method": {"name": "r²SCAN+rVV10", "program": "dft", "known_error": "In our tests on 74 crystals, 83 quadrupole couplings of various elements lay typically 10% from the measured ones, and within 25% four times in five, though small ones can be far off."}, "notes": ["The gradients are for atoms at rest. Vzz is the tensor's principal value of largest size. A coupling is the size of eQVzz/h, for the isotope's tabulated quadrupole moment Q (Stone, IAEA, INDC(NDS)-0833, 2021, and for Bi arXiv:2503.19488). A site's number counts its element's sites in the structure's order. The gradients are calculated with harder PAW data than usual, which can change the gradients at elements other than Bi by about a tenth.", "Spin–orbit coupling is left out, which can move the gradients at and beside Bi. In our tests it moved some heavy elements' by next to nothing, and Bi's in Bi₂Se₃ by over half."], "caution": "Some of these results are doubtful; see the notes after them.", "values": {"sites": {"La1": {"Vzz_1e21_V_per_m2": 0.45, "asymmetry": 0.36, "isotope": "139La", "quadrupole_coupling_size_MHz": 2.23, "highest_NQR_line_MHz": 0.472}, "La2": {"Vzz_1e21_V_per_m2": 0.43, "asymmetry": 0.34, "isotope": "139La", "quadrupole_coupling_size_MHz": 2.14, "highest_NQR_line_MHz": 0.454}, "Y": {"Vzz_1e21_V_per_m2": -0.2, "asymmetry": 0.68}, "Bi1": {"Vzz_1e21_V_per_m2": -6.17, "asymmetry": 0.01, "Vzz_axis": "along b (towards a neighbouring La)", "isotope": "209Bi", "quadrupole_coupling_size_MHz": 63.0, "highest_NQR_line_MHz": 10.5}, "Bi2": {"Vzz_1e21_V_per_m2": 6.48, "asymmetry": 0.01, "Vzz_axis": "along b (along its bonds to La and Y)", "isotope": "209Bi", "quadrupole_coupling_size_MHz": 66.1, "highest_NQR_line_MHz": 11.0}}}, "structure": {"cell": {"a": 9.253, "b": 13.09, "c": 4.631}, "sites": [["La", "2a", 0, 0, 0], ["La", "4f", 0.25, 0.25, 0.5], ["Y", "2b", 0.5, 0, 0], ["Bi", "4h", 0.2583, 0, 0.5], ["Bi", "4i", 0, 0.2542, 0]], "relaxed_in": "r²SCAN+rVV10", "starting_structure": "a calculated one from the Alexandria database"}, "ground_state": {"method": "r²SCAN+rVV10", "program": "dft", "energy_above_hull_meV_per_atom": 11, "magnetic_order": "none"}, "notes_on_the_results": {"notes": ["By Löwdin's projections, Bi1's p orbital along the axis of Vzz holds 1.29 electrons, and the two across it 1.31 each on average; Bi2's p orbital along the axis of Vzz holds 1.31 electrons, and the two across it 1.29 each on average. These counts move charge from anions to cations, so they compare only between sites with like neighbours, and to about 0.03 electron. In our tests an imbalance of under 0.2 electron followed the gradient poorly.", "At La1, La2 and Y, a coarser mesh of k-points may change the gradient by up to a quarter, or by 0.04 × 10²¹ V/m² where it is small.", "The remaining notes are on the crystal's structure and ground state.", "Spin–orbit coupling takes the ground state's density of states at the Fermi level from 0.09 to 0.14 per eV per atom."]}, "run_times": {"this_property": ["r²SCAN+rVV10 single point with electric field gradients, 2 runs (8 atoms, 800 eV cutoff): 42 s (704 k-points) and 76 s (1,500 k-points) on 16 vCPUs (AMD EPYC).", "r²SCAN+rVV10 single point (8 atoms, 324 k-points): 18 s on 16 vCPUs (AMD EPYC).", "Together these used 36 vCPU-minutes."]}}